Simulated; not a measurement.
{"formula": "Sr2Pt4AuSi3", "space_group": "P-4m2", "property": "plasma frequency and Fermi velocity", "method": {"name": "r²SCAN", "program": "The DFT code and BoltzTraP2 26.3.1", "known_error": "In our tests on 28 metals, its plasma frequencies missed the measured ones by 13% in the median and were mostly too high, most of all in the magnets Fe and FeSn, at 1.7 and 2.6 times the measured."}, "notes": ["BoltzTraP2 interpolated the bands from 276 irreducible k-points. The sums over the Fermi surface are at 300 K, without spin–orbit coupling. The plasma frequency is Drude's, unscreened. All electrons are taken to have one mean free path λ, which isn't calculated. Correlations that make electrons heavier are left out."], "values": {"plasma_frequency_eV": 4.42, "rms_fermi_velocity_1e5_m_per_s": 5.73, "resistivity_times_mean_free_path_1e-16_ohm_m2": 15.2, "lowest_plasma_frequency_eV": 2.78, "highest_plasma_frequency_eV": 5.05, "resistivity_times_mean_free_path_along_best_axis_1e-16_ohm_m2": 11.8, "resistivity_times_mean_free_path_along_worst_axis_1e-16_ohm_m2": 35.9}, "structure": {"cell": {"a": 4.391, "c": 9.948}, "sites": [["Sr", "2g", 0, 0.5, 0.2543], ["Pt", "1a", 0, 0, 0], ["Pt", "1b", 0.5, 0.5, 0], ["Pt", "2g", 0, 0.5, 0.6495], ["Au", "1c", 0.5, 0.5, 0.5], ["Si", "1d", 0, 0, 0.5], ["Si", "2g", 0, 0.5, 0.8845]], "relaxed_in": "r²SCAN", "starting_structure": "a calculated one from the Alexandria database"}, "ground_state": {"method": "r²SCAN", "program": "dft", "energy_above_hull_meV_per_atom": 94, "magnetic_order": "none"}, "notes_on_the_results": {"notes": ["The plasma frequency is 5.05 eV in the ab plane and 2.78 along c, with a root mean square of 4.42. On their own k-mesh, these sums have 0.44 states per eV and atom at the Fermi level.", "The resistivity times λ is 11.8 × 10⁻¹⁶ Ω m² in the ab plane and 35.9 along c, with a harmonic mean of 15.2."]}, "run_times": {"this_property": ["r²SCAN single point with band energies (10 atoms, 256 k-points, bands at 50 k-points): 46 s on 4 vCPUs (Intel Xeon).", "r²SCAN single point with band energies, 4 runs (10 atoms, 256 k-points): from 12 s (bands at 126 k-points) to 55 s (bands at 320 k-points) on 16 vCPUs, summing to 1.8 min.", "BoltzTraP2, band interpolation and Boltzmann transport, 3 runs (10 atoms, 7 bands): from 5 s (50 irreducible k-points) to 6 s (126 irreducible k-points) on 4 vCPUs (AMD EPYC), summing to 16 s.", "Together these used 33 vCPU-minutes."]}}